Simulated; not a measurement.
{"formula": "CsHoCdTe3", "space_group": "Cmcm", "property": "orbital make-up of the electronic states", "method": {"name": "r²SCAN+rVV10, with Löwdin's projections of the states", "program": "our DFT code", "known_error": "In our tests on 61 crystals, our DFT code and VASP agreed within 0.05 eV on a centre and 1 point on a share nine times in ten, but another choice of orbitals often changes a share by 10 to 60% of itself, and typically moves a centre by 0.1 eV, or by 0.3 for an early metal's d and 0.7 for a metal's p."}, "notes": ["Our DFT code projects the states on free atoms' orbitals, made orthogonal by Löwdin's method, and our own script averages over energy, so counts and shares are approximate.", "A shell's centre is the mean energy of the middle 80% of its filled states, over all its element's atoms, and its marks are the means around their 10% and 90% points. Its count includes its share of the bonds, so a formally empty shell has one too.", "In our tests against measurement (in arXiv:1505.05245 and arXiv:2007.11150), r²SCAN put the d states of Zn and Cd 1.6 to 3.2 eV too high.", "Energies are from the valence-band top, and states are counted down to −17 eV. A shell may have gaps between its marks, so its centre is a mean and needn't be a level. Weight in a distant band can pull a mark far out, and the centre too.", "The shares of the highest filled and the lowest empty state are means over any states that are degenerate with them. Those within 0.3 eV can differ, since a flatter band nearby can outweigh that state.", "The rest of the states lies in shells that aren't named, such as most elements' outer s, or in no orbital, as between the atoms. Most metals' empty p shells aren't projected on, so their neighbours' counts and shares take in part of that weight.", "The empty d shell of Cs isn't projected on, so the other atoms' shares take in part of that weight.", "The d shell of Ho is wide enough to take in part of the neighbours' states, so its weight in the filled states can be too high.", "These states are calculated without spin–orbit coupling, which would split Cs 5p and Te 5p.", "The remaining notes are on the crystal's structure and ground state.", "Ho is calculated as trivalent, with its 4f electrons held in the core, so their moment and levels are left out. Its PAW file is pslibrary's, regenerated with an added f projector that was set by agreement with VASP.", "The gap in r²SCAN+rVV10 is typically 20 to 30% too narrow, by our tests.", "With spin–orbit coupling a gap in r²SCAN+rVV10 is usually too narrow, so it needn't be nearer the real one than the gap without.", "The ground state's values with spin–orbit coupling are our DFT code's without it, plus the changes that VASP finds in r²SCAN, since our DFT code can't add it with our PAW files that hold 4f electrons in the core."], "caution": "The crystal's structure or ground state is in some doubt; see the notes after the results.", "values": {"filled_shells": {"Cs 5p": {"electrons_per_atom": 6.0, "centre_eV": -8.57, "lower_mark_eV": -8.8, "upper_mark_eV": -8.3}, "Ho 5d": {"electrons_per_atom": 1.9, "centre_eV": null, "lower_mark_eV": null, "upper_mark_eV": -1.2}, "Cd 4d": {"electrons_per_atom": 10.0, "centre_eV": -8.57, "lower_mark_eV": -9.1, "upper_mark_eV": -8.3}, "Te 5s": {"electrons_per_atom": 1.8, "centre_eV": -10.52, "lower_mark_eV": -11.2, "upper_mark_eV": -7.8}, "Te 5p": {"electrons_per_atom": 4.9, "centre_eV": -1.85, "lower_mark_eV": -3.6, "upper_mark_eV": -0.7}}, "shares_within_0.3_eV_of_the_valence_band_top_percent": {"Te 5p": 94, "Ho 5d": 2, "Cd 4d": 1, "the rest": 2}, "shares_within_0.3_eV_of_the_conduction_band_bottom_percent": {"Ho 5d": 69, "Te 5p": 8, "Te 5s": 1, "the rest": 23}, "shares_of_the_highest_filled_state_percent": {"Te 5p": 97, "Cd 4d": 1, "the rest": 1}, "shares_of_the_lowest_empty_state_percent": {"Ho 5d": 68, "Te 5p": 5, "Te 5s": 1, "the rest": 26}}, "structure": {"cell": {"a": 4.476, "b": 16.729, "c": 11.731}, "sites": [["Cs", "4c", 0, 0.2512, 0.25], ["Ho", "4a", 0, 0, 0], ["Cd", "4c", 0, 0.5414, 0.25], ["Te", "4c", 0, 0.936, 0.25], ["Te", "8f", 0, 0.3758, 0.5442]], "relaxed_in": "r²SCAN+rVV10", "starting_structure": "a measured one from the Crystallography Open Database"}, "ground_state": {"method": "r²SCAN+rVV10", "program": "our DFT code", "energy_above_hull_meV_per_atom": 0, "magnetic_order_without_4f_moments": "none"}, "notes_on_the_results": {"notes": ["Part of Ho 5d lies far down, among the s bands, which pull its lower mark down to −9.3 eV, and can pull its centre too, which comes out at −2.70 eV, so neither is given as a value.", "The highest energy at which Cs 5p holds most of the states is −8.41 eV, with no empty range between that and the next filled states.", "The remaining notes are on the crystal's structure and ground state.", "The ground state's band edges weren't searched for again with spin–orbit coupling, so its gap with that may be too wide."]}, "run_times": {"this_property": ["Our DFT code, r²SCAN+rVV10 single point with density of states (12 atoms, 108 k-points, 845-point k-mesh for the density of states): 51 s on 16 vCPUs (AMD EPYC)."]}}